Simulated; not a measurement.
{"formula": "Rb2Cd(SeO3)2", "space_group": "R-3m", "property": "Bader charges", "method": {"name": "r²SCAN, with Bader's analysis of the density", "program": "our DFT code", "known_error": "In our tests on over 100 crystals, our DFT code's and VASP's mean charges of an element differed by 0.01 e in the median, and by about 0.3 e at most, in perchlorates, where our DFT code's match a calculation with all the electrons."}, "notes": ["A Bader charge is not an oxidation state: in a salt it's usually smaller, and in an alloy it also counts how the atoms share the space.", "Our own script averages the atoms' charges, and gives any maximum of the density on a bond between two like atoms of a non-metal or metalloid to those atoms.", "The remaining notes are on the crystal's structure and ground state.", "The gap in r²SCAN is typically 20 to 30% too narrow, by our tests."], "structure": {"cell": {"a": 5.756, "c": 19.718}, "sites": [["Rb", "6c", 0, 0, 0.1968], ["Cd", "3a", 0, 0, 0], ["Se", "6c", 0, 0, 0.3732], ["O", "18h", 0.1546, 0.8454, 0.5903]], "relaxed_in": "r²SCAN", "starting_structure": "a measured one from the Crystallography Open Database"}, "values": {"mean_charges_e": {"Rb": 0.88, "Cd": 1.36, "Se": 1.97, "O": -1.18}, "mean_basin_volumes_Å3": {"Rb": 24.0, "Cd": 14.6, "Se": 15.2, "O": 15.9}}, "ground_state": {"method": "r²SCAN", "program": "our DFT code", "energy_above_hull_meV_per_atom": 0, "magnetic_order": "none"}, "run_times": {"this_property": ["Our DFT code, r²SCAN single point with Bader charges (11 atoms, 245 k-points): 9 s on 4 vCPUs (AMD EPYC)."]}}